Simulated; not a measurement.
{"formula": "Ti2Pd2Zn3", "space_group": "C2/m", "property": "plasma frequency and Fermi velocity", "method": {"name": "r²SCAN", "program": "The DFT code and BoltzTraP2 26.3.1", "known_error": "In our tests on 28 metals, its plasma frequencies missed the measured ones by 13% in the median and were mostly too high, most of all in the magnets Fe and FeSn, at 1.7 and 2.6 times the measured."}, "notes": ["BoltzTraP2 interpolated the bands from 3958 irreducible k-points. The sums over the Fermi surface are at 300 K, without spin–orbit coupling. The plasma frequency is Drude's, unscreened. All electrons are taken to have one mean free path λ, which isn't calculated. Correlations that make electrons heavier are left out."], "values": {"plasma_frequency_eV": 2.52, "rms_fermi_velocity_1e5_m_per_s": 3.35, "resistivity_times_mean_free_path_1e-16_ohm_m2": 27.0, "lowest_plasma_frequency_eV": 2.45, "highest_plasma_frequency_eV": 2.62, "resistivity_times_mean_free_path_along_best_axis_1e-16_ohm_m2": 25.6, "resistivity_times_mean_free_path_along_worst_axis_1e-16_ohm_m2": 29.3}, "structure": {"cell": {"a": 7.883, "b": 4.43, "c": 7.213, "beta": 122.24}, "sites": [["Ti", "4i", 0.2433, 0, 0.8216], ["Pd", "4i", 0.4509, 0, 0.2435], ["Zn", "2a", 0, 0, 0], ["Zn", "4i", 0.1976, 0, 0.3949]], "relaxed_in": "r²SCAN", "starting_structure": "a calculated one from the Alexandria database"}, "ground_state": {"method": "r²SCAN", "program": "dft", "energy_above_hull_meV_per_atom": 74, "magnetic_order": "none"}, "notes_on_the_results": {"notes": ["The plasma frequency is 2.62 eV at 2° from the normal to the ab plane, 2.50 along b and 2.45 at 2° from a, with a root mean square of 2.52. On their own k-mesh, these sums have 0.33 states per eV and atom at the Fermi level.", "The resistivity times λ is 25.6 × 10⁻¹⁶ Ω m² at 4° from the normal to the ab plane, 26.4 along b and 29.3 at 4° from a, with a harmonic mean of 27.0."]}, "run_times": {"this_property": ["r²SCAN single point with band energies, 8 runs (7 atoms, 450 k-points): from 9 s (bands at 320 k-points) to 26 s (bands at 1,979 k-points) on 16 vCPUs (AMD EPYC), summing to 2.1 min.", "BoltzTraP2, band interpolation and Boltzmann transport, 3 runs (7 atoms, 4 bands): from 3 s (184 irreducible k-points) to 9 s (1,412 irreducible k-points) on 4 vCPUs (AMD EPYC), summing to 16 s.", "BoltzTraP2, band interpolation and Boltzmann transport (7 atoms, 4 bands, 3,958 irreducible k-points): 34 s on 32 vCPUs (Intel Xeon).", "Together these used 53 vCPU-minutes."]}}